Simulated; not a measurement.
{"formula": "Sr3WO6", "space_group": "R-3", "property": "effective masses", "method": {"name": "r²SCAN without spin–orbit coupling or phonons, as the bare bands' conductivity masses, averaged over each edge's carriers at 300 K", "program": "The DFT code and BoltzTraP2 26.3.1", "known_error": "We have no test on bands as narrow as its holes', whose masses depend strongly on the functional, and whose real carriers often hop as small polarons, while in our tests the electrons' masses of 12 semiconductors were 8% off HSE06's."}, "notes": ["A carrier's mass is the harmonic mean over directions.", "The distance to the next band is the least at one k-point, among the states within 0.1 eV of the edge.", "Spin–orbit coupling on its heavy atoms can change the masses markedly.", "Coordinates of k are in the reciprocal axes of the conventional cell.", "The remaining notes are on the crystal's structure and ground state.", "In a wide-gap oxide of Ti, V, Nb, Ta, Mo or W, the gap in r²SCAN is typically 0 to 15% below the measured edge of absorption, by our tests."], "values": {"electron_mass_mₑ": 1.6, "electron_masses_by_direction_mₑ": {"in the ab plane": 1.6, "along c": 1.8}, "electron_density_of_states_mass_mₑ": 3.2, "effective_density_of_conduction_states_at_300_K_per_cm3": 1.4e+20, "conduction_bottom_at": "zone-boundary point k = (0.5, 0.5, 0)", "distance_to_the_next_conduction_band_eV": 0.14, "hole_mass_mₑ": 5.8, "hole_masses_by_direction_mₑ": {"in the ab plane": 5.3, "along c": 7.5}, "hole_density_of_states_mass_mₑ": 14, "effective_density_of_valence_states_at_300_K_per_cm3": 1.4e+21, "valence_top_at": "zone-boundary point k = (0.5, 0.5, 0)", "distance_to_the_next_valence_band_eV": 0.0}, "structure": {"cell": {"a": 9.828, "c": 11.479}, "sites": [["Sr", "18f", 0.0403, 0.2696, 0.2061], ["W", "3a", 0, 0, 0], ["W", "3b", 0, 0, 0.5], ["O", "18f", 0.0256, 0.1707, 0.9013], ["O", "18f", 0.0259, 0.1764, 0.4071]], "relaxed_in": "r²SCAN", "starting_structure": "a calculated one from the Alexandria database"}, "ground_state": {"method": "r²SCAN", "program": "dft", "energy_above_hull_meV_per_atom": 22, "magnetic_order": "none"}, "notes_on_the_results": {"notes": ["The remaining notes are on the crystal's structure and ground state.", "The crystal lies 22 meV per atom above another structure of this formula, one from the Materials Project in space group P1."]}, "run_times": {"this_property": ["r²SCAN single point with band energies, 5 runs (20 atoms, 32 k-points): from 7 s (bands at 35 k-points) to 34 s (bands at 320 k-points) on 16 vCPUs (AMD EPYC), summing to 99 s.", "r²SCAN single point with band energies (20 atoms, 32 k-points, bands at 1 k-point): 10 s on 4 vCPUs (AMD EPYC).", "BoltzTraP2, band interpolation and Boltzmann transport (20 atoms, 12 bands, 535 irreducible k-points): 6 s on 4 vCPUs (Intel Xeon).", "Together these used 27 vCPU-minutes."]}}